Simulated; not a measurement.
{"formula": "Cd2SnSiP4", "space_group": "I-4", "property": "point defect", "of": {"defect": "P vacancy"}, "method": {"name": "r²SCAN supercell at one k-point, searched from several starting structures in PBEsol, corrected for its size, and set against HSE06's band edges", "program": "VASP 6.6.1, with our DFT code for the band edges and the permittivity, and pydefect 0.10.1 for the correction", "known_error": "Seven anion vacancies' levels were 0.6 eV from measured ones on average; formation energies were 0.5 eV off for Schottky and Frenkel pairs, nearly all in halides, and a like calculation of neutral oxygen vacancies was 0.8 eV off."}, "notes": ["Charges from +3 to −3 were calculated, in a supercell of 48 atoms whose images lie 10.7 Å apart. There, at one mean-value k-point, away from Γ, VASP relaxed 20 defect structures with PBEsol, and then, with r²SCAN, the best at each charge that the defect held. A relaxation stops, often at its first step in the second functional, once it is predicted to gain under 4 meV more in the first or 8 meV in the second, and that gain is counted. One that runs out of steps may have up to 50 meV left. The size correction (after Kumagai and Oba) uses a static permittivity of 12.7 to 13.0 by axis.", "The remaining notes are on the crystal's structure and ground state.", "The gap in r²SCAN is typically 20 to 30% too narrow, by our tests."], "caution": "Some of these results are doubtful; see the notes after them.", "structure": {"cell": {"a": 5.81, "c": 11.054}, "sites": [["Cd", "2a", 0, 0, 0], ["Cd", "2c", 0, 0.5, 0.25], ["Sn", "2b", 0, 0, 0.5], ["Si", "2d", 0, 0.5, 0.75], ["P", "8g", 0.2231, 0.2709, 0.6338]], "relaxed_in": "r²SCAN", "starting_structure": "a calculated one, made by putting other elements into a structure from the Materials Project or the Crystallography Open Database and relaxing it with the learned potential PET-OMat"}, "values": {"host_band_gap_eV": 1.95, "stable_charges": [1, 0, -1], "transition_levels": [{"charges": "+1/0", "above_valence_band_eV": 0.96, "below_conduction_band_eV": 1.0}, {"charges": "0/-1", "above_valence_band_eV": 1.2, "below_conduction_band_eV": 0.75}], "formation_energy_with_fermi_level_at_valence_band_top_eV": {"+3": 1.08, "+2": 0.99, "+1": 0.92, "0": 1.88, "-1": 3.08, "-2": 5.12, "-3": 7.21}, "formation_energy_with_fermi_level_in_mid_gap_eV": 1.88, "growth_for_these_energies": {"favours_the_defect": "most", "chemical_potentials_from_elements_at_0_K_eV": {"P": -0.36}, "in_equilibrium_with": ["elemental Cd", "elemental Sn", "solid CdSnP₂ from the Materials Project"]}, "opposite_growth": {"chemical_potentials_from_elements_at_0_K_eV": {"P": -0.05}, "in_equilibrium_with": ["solid CdSnP₂ from the Materials Project", "solid CdSnP₁₄ from the Materials Project"], "adds_to_formation_energy_eV": 0.31}, "unpaired_electrons": {"+1": 0, "0": 1, "-1": 0}, "capture_of_a_carrier": {"charge_before": 1, "captures": "electron", "zero_phonon_line_eV": 1.0, "relaxation_energy_eV": 0.33, "mean_phonon_energy_meV": 25, "huang_rhys_factor": 12.9, "classical_barrier_to_nonradiative_capture_eV": 0.34, "emission_peak_if_radiative_eV": 0.67, "emission_width_at_300_K_eV": 0.32}}, "ground_state": {"method": "r²SCAN", "program": "our DFT code", "energy_above_hull_meV_per_atom": 4, "magnetic_order": "none"}, "notes_on_the_results": {"notes": ["Aligned by the mean electrostatic potential, HSE06's valence-band top lies 0.27 eV below r²SCAN's, and its conduction-band bottom 0.11 eV above r²SCAN's, whose gap is 1.57 eV with the supercell's settings. These values leave out spin–orbit coupling, which hardly changes the ground state's gap. Unless it is said below, a deep level stays put while those edges move, so its depth changes by that edge's shift.", "At a charge of +1, its nearest Si (at first 2.26 Å away) moves about 0.4 Å outwards, its nearest Sn (at first 2.52 Å away) moves about 0.5 Å inwards, and its 2 nearest Cd (at first 2.56 to 2.59 Å away) move about 0.25 Å outwards. At a charge of 0, with one unpaired electron and 36% of the atoms' spin on one Si, its nearest Si (at first 2.26 Å away) moves by under 0.05 Å on average, its nearest Sn (at first 2.52 Å away) moves about 0.5 Å inwards, and its 2 nearest Cd (at first 2.56 to 2.59 Å away) move about 0.25 Å outwards. At a charge of −1, its nearest Si (at first 2.26 Å away) moves about 0.15 Å inwards, its nearest Sn (at first 2.52 Å away) moves about 0.25 Å inwards, and its 2 nearest Cd (at first 2.56 to 2.59 Å away) move by up to 0.3 Å outwards and 0.9 Å inwards.", "At a charge of +3 it or the atoms near it can rearrange, but the best such structure that was found misses being stable by 0.16 eV where it comes nearest: its nearest Si (at first 2.26 Å away) moves about 0.55 Å outwards, its nearest Sn (at first 2.52 Å away) moves about 0.55 Å outwards, and its 2 nearest Cd (at first 2.56 to 2.59 Å away) move about 0.45 Å outwards.", "These energies put the crystal 4 meV per atom above its competing phases of other formulas, which is within the functional's error, so it is taken as level with them, which narrows the chemical potentials' range or fixes them.", "At a charge of +1 the defect can capture an electron from the conduction-band bottom, which frees 1.00 eV. The atoms then move, by 3.0 amu^½ Å in mass-weighted distance, and give 0.33 eV to phonons, so the emission peaks at 0.67 eV. Of that relaxation, 0.03 eV is the correction for the cell's size, mostly for the ions' polarisation beyond it. The motion and its forces are only those within the cell. By the forces that set off that motion, the phonons' mean energy is 25 meV, and so the Huang–Rhys factor is 13. That makes the band 0.22 eV wide at half its height in the cold, and 0.32 eV at 300 K. The two states' parabolas cross 0.34 eV up, which is the classical barrier to capture without light. Any error in HSE06's gap passes into these energies. Stiff modes rule the phonons' mean energy, so the Huang–Rhys factor is a lower bound. In our tests in GaN, this method's emission peaks were 0.15 to 0.9 eV too low.", "The size correction reaches 1.6 eV, so the energy at a charge of −3 is less sure."]}, "run_times": {"this_property": ["Our DFT code, r²SCAN single point (8 atoms, 4×4×4 k-mesh): 9 s on 4 vCPUs (AMD EPYC).", "Our DFT code, HSE06 single point with band energies (8 atoms, 4×4×4 k-mesh, bands at 2 k-points): 47 s on 16 vCPUs (AMD EPYC).", "Our DFT code, r²SCAN single point with band energies (8 atoms, 5×5×5 k-mesh, bands at 4 k-points): 9 s on 4 vCPUs (AMD EPYC).", "Our DFT code, r²SCAN DFPT Γ-point phonons, permittivity and Born charges with their ground state (8 atoms, 75 k-points, 7×7×7 k-mesh for the density and further k-points of its own for the field's response): 45 s on 16 vCPUs (AMD EPYC).", "pydefect, finite-size charge corrections, 25 runs: 2 to 4 s each on 4 vCPUs, summing to 58 s.", "Its runs, timed or not, include those on the perfect crystal, and any on an element, but not those behind its hull of competing phases."]}}